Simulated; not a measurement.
{"formula": "Cu2TeS3", "space_group": "Cc", "property": "Pockels effect", "method": {"name": "r²SCAN perturbation theory for χ⁽²⁾, the Raman tensors, the Born charges and the vibrations at Γ, in a clamped cell at 0 K and at low optical frequency", "program": "The DFT code, with our own scripts for combining those by Veithen, Gonze and Ghosez's formula", "known_error": "In our tests on three crystals whose gaps in r²SCAN are under 1.5 eV, CdSe's r was 0.9 times the measured one, GaAs's 1.4 times, and CuCl's had the wrong sign."}, "notes": ["r is in Voigt's notation, with x along a, y along b and z normal to both. Symmetry gives the entries that aren't listed, and all change sign in the inverted crystal.", "Each largest value is over all polarisations of the light and directions of the field. The field's sense, which isn't given, is the one that makes r positive, and its parts' signs follow that.", "A field E changes the refractive index n by −n³rE/2.", "Copper's filled 3d levels lie too high in r²SCAN, which often makes the gap far too narrow, so the electrons' response may be several times too large.", "The electrons' and the ions' parts are given for the six largest entries only.", "The values leave out spin–orbit coupling.", "The remaining notes are on the crystal's structure and ground state.", "r²SCAN puts Cu's and Ag's filled d levels too high, so such a compound's gap is typically 0.6 to 1.1 eV too narrow, and can close."], "values": {"largest_r_pm_per_V": 7.33, "largest_n3r_pm_per_V": 230, "largest_n3r_over_the_permittivity_along_the_field_pm_per_V": 17.2, "of_the_largest_r": {"light_polarised": "at θ = 15° from z and φ = 180° from x", "field": "at θ = 21° from z and φ = 180° from x", "electrons_part_pm_per_V": 1.04, "ions_part_pm_per_V": 6.29, "clamped_permittivity_along_the_field": 13.3, "vibrations_that_give_most": [{"frequency_cm-1": 146, "part_pm_per_V": 3.34, "kinetic_energy": "55% on S, 30% on Cu and 15% on Te"}, {"frequency_cm-1": 307, "part_pm_per_V": 1.26, "kinetic_energy": "88% on S and 11% on Te"}, {"frequency_cm-1": 325, "part_pm_per_V": 0.99, "kinetic_energy": "91% on S"}]}, "r_pm_per_V": {"r33": 6.37, "r11": -3.83, "r62": 3.52, "r42": 3.03, "r31": -2.54, "r21": 2.19, "r53": -1.89, "r23": 0.89, "r13": -0.48, "r51": -0.06}, "electrons_parts_pm_per_V": {"r33": 0.2, "r11": -4.6, "r62": 1.74, "r42": 1.34, "r31": -1.3, "r21": 1.79}, "ions_parts_pm_per_V": {"r33": 6.17, "r11": 0.77, "r62": 1.78, "r42": 1.69, "r31": -1.24, "r21": 0.39}, "refractive_indices_for_light_polarised": {"at θ = 16° from z and φ = 180° from x": 3.152, "along b": 3.534, "at θ = 74° from z and φ = 0° from x": 3.541}}, "structure": {"cell": {"a": 6.412, "b": 10.98, "c": 7.232, "beta": 108.11}, "sites": [["Cu", "4a", 0, 0.0588, 0], ["Cu", "4a", 0.0409, 0.2603, 0.5118], ["Te", "4a", 0.0145, 0.3691, 0.975], ["S", "4a", 0.3651, 0.058, 0.04], ["S", "4a", 0.4012, 0.3977, 0.1589], ["S", "4a", 0.4087, 0.281, 0.6783]], "relaxed_in": "r²SCAN", "starting_structure": "a calculated one from the Alexandria database"}, "ground_state": {"method": "r²SCAN", "program": "dft", "energy_above_hull_meV_per_atom": 57, "magnetic_order": "none"}, "notes_on_the_results": {"notes": ["The electrons' response keeps r²SCAN's own gap, which is about 0.9 eV on its k-mesh, though a mesh can miss the band edges. The cell is clamped, as above its acoustic resonances, so the part that a piezoelectric strain adds is left out.", "The product n³r is largest for about the same light and field as r.", "The ratio of n³r to the clamped permittivity along the field is largest for about the same light and field as r."]}, "run_times": {"this_property": ["r²SCAN DFPT Raman tensors and χ⁽²⁾ with their ground state (12 atoms, 4×4×4 k-mesh, 294-point k-mesh for the density and further k-points of its own for the field's response): 4.4 min on 16 vCPUs (AMD EPYC).", "r²SCAN DFPT Γ-point phonons, permittivity and Born charges with their ground state (12 atoms, 100 k-points, further k-points of its own for the field's response): 2.6 min on 16 vCPUs (Intel Xeon).", "Together these used 1.9 vCPU-hours."]}}